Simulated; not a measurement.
{"formula": "Ca2Ag4ZnGa3", "space_group": "P-4m2", "property": "electric field gradients and quadrupole couplings", "method": {"name": "r²SCAN", "program": "dft", "known_error": "In our tests on 74 crystals, 83 quadrupole couplings of various elements lay typically 10% from the measured ones, and within 25% four times in five, though small ones can be far off."}, "notes": ["The gradients are for atoms at rest. Vzz is the tensor's principal value of largest size. A coupling is the size of eQVzz/h, for the isotope's tabulated quadrupole moment Q (Stone, IAEA, INDC(NDS)-0833, 2021). A site's number counts its element's sites in the structure's order."], "caution": "Some of these results are doubtful; see the notes after them.", "values": {"sites": {"Ca": {"Vzz_1e21_V_per_m2": 1.06, "asymmetry": 0.14, "isotope": "43Ca", "quadrupole_coupling_size_MHz": 1.05, "highest_NQR_line_MHz": 0.224}, "Ag1": {"Vzz_1e21_V_per_m2": -0.92, "asymmetry": 0.0}, "Ag2": {"Vzz_1e21_V_per_m2": null}, "Ag3": {"Vzz_1e21_V_per_m2": 3.57, "asymmetry": 0.89}, "Zn": {"Vzz_1e21_V_per_m2": null}, "Ga1": {"Vzz_1e21_V_per_m2": -3.02, "asymmetry": 0.0, "Vzz_axis": "along c", "isotope": "69Ga", "quadrupole_coupling_size_MHz": 12.5, "highest_NQR_line_MHz": 6.25}, "Ga2": {"Vzz_1e21_V_per_m2": -1.63, "asymmetry": 0.14, "Vzz_axis": "along c (towards a neighbouring Ag)", "isotope": "69Ga", "quadrupole_coupling_size_MHz": 6.75, "highest_NQR_line_MHz": 3.39}}}, "structure": {"cell": {"a": 4.257, "c": 11.266}, "sites": [["Ca", "2g", 0, 0.5, 0.2492], ["Ag", "1a", 0, 0, 0], ["Ag", "1b", 0.5, 0.5, 0], ["Ag", "2g", 0, 0.5, 0.6372], ["Zn", "1c", 0.5, 0.5, 0.5], ["Ga", "1d", 0, 0, 0.5], ["Ga", "2g", 0, 0.5, 0.8627]], "relaxed_in": "r²SCAN", "starting_structure": "a calculated one from the Alexandria database"}, "ground_state": {"method": "r²SCAN", "program": "dft", "energy_above_hull_meV_per_atom": 77, "magnetic_order": "none"}, "notes_on_the_results": {"notes": ["In 10²¹ V/m², Vzz comes out as −0.59 (asymmetry 0.00) at Ag2 and −0.35 (asymmetry 0.00) at Zn. That isn't given as a value, since it changes much with the k-points.", "At Ga1, a coarser mesh of k-points changes the gradient by 7%.", "At Ga2, a coarser mesh of k-points changes the gradient by 10%.", "By Löwdin's projections, Ga1's p orbital along the axis of Vzz holds 0.97 electrons, and the two across it 0.94 each on average; Ga2's p orbital along the axis of Vzz holds 0.90 electrons, and the two across it 0.91 each on average. These counts move charge from anions to cations, so they compare only between sites with like neighbours, and to about 0.03 electron. In our tests an imbalance of under 0.2 electron followed the gradient poorly.", "At Ca, Ag1 and Ag3, a coarser mesh of k-points may change the gradient by up to a quarter, or by 0.04 × 10²¹ V/m² where it is small.", "Where the asymmetry is near 1, Vzz's sign and axis say little."]}, "run_times": {"this_property": ["r²SCAN single point with electric field gradients, 2 runs (10 atoms): 21 s (968 k-points) and 34 s (1,960 k-points) on 16 vCPUs (AMD EPYC).", "r²SCAN single point (10 atoms, 432 k-points): 43 s on 4 vCPUs (AMD EPYC).", "Together these used 18 vCPU-minutes."]}}